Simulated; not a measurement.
{"formula": "CrNi2Rh3", "space_group": "Cmmm", "property": "plasma frequency and Fermi velocity", "method": {"name": "r²SCAN", "program": "The DFT code and BoltzTraP2 26.3.1", "known_error": "In our tests on 28 metals, its plasma frequencies missed the measured ones by 13% in the median and were mostly too high, most of all in the magnets Fe and FeSn, at 1.7 and 2.6 times the measured."}, "notes": ["BoltzTraP2 interpolated the bands from 4113 irreducible k-points. The sums over the Fermi surface are at 300 K, without spin–orbit coupling. The plasma frequency is Drude's, unscreened. All electrons are taken to have one mean free path λ, which isn't calculated. Correlations that make electrons heavier are left out.", "These are the figures of the magnetic order that is given, and can change much with that order.", "The remaining notes are on the crystal's structure and ground state.", "r²SCAN puts the magnetic metals Cr, Fe and Co too low in energy beside many of their compounds, so one that has been made can seem unstable, most of all where that element is among its competing phases.", "r²SCAN can give a metal moments that are too large, or that the real one lacks, and can choose the wrong order."], "values": {"plasma_frequency_eV": 5.11, "rms_fermi_velocity_1e5_m_per_s": 3.63, "resistivity_times_mean_free_path_1e-16_ohm_m2": 7.8, "lowest_plasma_frequency_eV": 4.41, "highest_plasma_frequency_eV": 5.64, "resistivity_times_mean_free_path_along_best_axis_1e-16_ohm_m2": 6.83, "resistivity_times_mean_free_path_along_worst_axis_1e-16_ohm_m2": 9.28, "spin_polarisation_of_current_percent": -6}, "structure": {"cell": {"a": 3.768, "b": 11.302, "c": 7.168}, "sites": [["Cr", "4i", 0, 0.3415, 0], ["Ni", "2a", 0, 0, 0], ["Ni", "2d", 0, 0, 0.5], ["Ni", "4j", 0, 0.3286, 0.5], ["Rh", "4l", 0, 0.5, 0.2554], ["Rh", "8n", 0, 0.1663, 0.2491]], "relaxed_in": "r²SCAN", "starting_structure": "a calculated one from the Alexandria database"}, "ground_state": {"method": "r²SCAN", "program": "dft", "energy_above_hull_meV_per_atom": 71, "magnetic_order": "ferrimagnetic"}, "notes_on_the_results": {"notes": ["The plasma frequency is 5.64 eV along a, 5.22 along b and 4.41 along c, with a root mean square of 5.11.", "The resistivity times λ is 6.83 × 10⁻¹⁶ Ω m² along a, 7.67 along b and 9.28 along c, with a harmonic mean of 7.80.", "The mean plasma frequency is 3.50 eV for the majority spin and 3.72 eV for the minority spin, which add in squares. In these sums the two spins have 0.19 and 0.78 states per eV and atom, with root-mean-square velocities of 5.66 and 2.95 × 10⁵ m/s. With one relaxation time, the current's spin polarisation is 6%, in favour of the minority spin."]}, "run_times": {"this_property": ["r²SCAN single point with band energies, 25 runs (12 atoms, 600 k-points, spin-polarised): from 22 s (bands at 99 k-points) to 93 s (bands at 343 k-points) on 16 vCPUs, summing to 18 min.", "BoltzTraP2, band interpolation and Boltzmann transport, 4 runs (12 atoms): from 10 s (24 bands, 99 irreducible k-points) to 35 s (25 bands, 1,567 irreducible k-points) on 4 vCPUs (AMD EPYC), summing to 74 s.", "BoltzTraP2, band interpolation and Boltzmann transport (12 atoms, 25 bands, 4,113 irreducible k-points): 75 s on 32 vCPUs (AMD EPYC).", "Together these used 5.6 vCPU-hours."]}}